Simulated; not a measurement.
{"series": "Rh through graphene with no defect, under biaxial tension", "what_changes": "the strain", "about": "These values are gathered from the members' own records, and the series may have further members that aren't given here. A pair of members is compared in the methods that have both. The methods disagree on it if two put it in opposite orders, each by more than any stated margin, and it's otherwise too close to tell if one is within that margin. Signs are counted likewise. A percentage is null where the mean size is within the margin. Agreement between methods doesn't show that they're right.", "quantities": [{"quantity": "the barrier for one neutral atom to pass through, from where it lands on the upper face (0 where it falls into the opening; a low one can hide a deep trap, as it leaves out the energy to get away), in eV", "methods_and_checks": ["Plane-wave PAW DFT in our DFT code, on a neutral, free-standing sheet. r²SCAN+rVV10 (in TaS₂ and NbS₂, rev-vdW-DF2) relaxed the minima and paths, which the learned potential PET-MAD-S 1.6 proposed, and the other functionals are single points at its structures. The barriers are unchecked, as we found no measured one for a metal's passage through a known opening. Against related measurements, mostly on supported sheets or bulk crystals, r²SCAN+rVV10 missed two of our marks. Taking a top under the free atom's energy plus 0.3 eV as passable, it gave 4 of 5 reported outcomes (3 of them inferred with DFT's help), but not the only one that was blocked, Au at bilayer silica. For K on graphene it gave a binding 46% (0.46 eV) stronger, and a height just over 7% lower, than those on graphite, against marks of 25% and 7%. It met our marks on 6 bond lengths in graphene's holes (1.2% off on average; 4 are EXAFS fits of N-doped carbon powders) and on adatoms' sites and magnetism (5 of 6 right, but not Co's site). The search can miss a lower path or minimum. A second one, with other random starts and twice the effort, moved 5 of 58 random cases' barriers by over 0.1 eV: one down by 0.4 eV (53%), and four up by 8 to 14%. Another learned potential led DFT to a barrier over 0.1 eV lower in 2 of 27 (by 4 to 5%), and to such a deeper minimum in 1 of 28 (by 7% of its binding). Cells about twice as large moved 10 barriers by 0.05 eV on average (1.5% of their mean, but 45% of the smallest), and their binding energies by up to 7%, though the cases that depend most on the k-mesh weren't among them. In 4 cases VASP, on the same structures, differed by up to 0.02 eV in the barrier (at most 8%) and up to 0.13 eV in the binding energy (29% of that one)."], "members": [{"member": "0%", "note": "In r²SCAN+rVV10 the cell's moment is 1 μB at the upper landing and 3 at the top, so the barrier assumes that the spin changes freely on the way.", "r²SCAN+rVV10": 8.46, "HSE06+rVV10": 9.33, "rev-vdW-DF2": 8.14, "RPBE": 7.94}, {"member": "2%", "r²SCAN+rVV10": 7.99, "HSE06+rVV10": 8.67, "rev-vdW-DF2": 8.05, "RPBE": 8.26}, {"member": "4%", "r²SCAN+rVV10": 6.55, "HSE06+rVV10": 6.77, "rev-vdW-DF2": 6.64, "RPBE": 7.23}, {"member": "6%", "r²SCAN+rVV10": 3.76, "HSE06+rVV10": 3.92, "rev-vdW-DF2": 3.95, "RPBE": 4.47}], "agreement": {"margin": 0.1, "all methods": {"on_each_member's_sign": {"agree": 4, "disagree": 0}, "on_each_pair's_order": {"agree": 5, "disagree": 1}}, "HSE06+rVV10 against r²SCAN+rVV10": {"on_each_member's_sign": {"agree": 4, "disagree": 0}, "on_each_pair's_order": {"agree": 6, "disagree": 0}, "mean_difference": 0.482, "mean_absolute_difference_as_percent_of_the_mean_size": 7.2, "mean_absolute_difference_in_changes_between_members_as_percent_of_their_mean_size": 16.7}, "rev-vdW-DF2 against r²SCAN+rVV10": {"on_each_member's_sign": {"agree": 4, "disagree": 0}, "on_each_pair's_order": {"agree": 5, "disagree": 0, "too_close_to_tell": 1}, "mean_difference": 0.005, "mean_absolute_difference_as_percent_of_the_mean_size": 2.5, "mean_absolute_difference_in_changes_between_members_as_percent_of_their_mean_size": 10.0}, "RPBE against r²SCAN+rVV10": {"on_each_member's_sign": {"agree": 4, "disagree": 0}, "on_each_pair's_order": {"agree": 5, "disagree": 1}, "mean_difference": 0.285, "mean_absolute_difference_as_percent_of_the_mean_size": 8.1, "mean_absolute_difference_in_changes_between_members_as_percent_of_their_mean_size": 26.4}}}, {"quantity": "the atom's binding energy in the deepest minimum that was found at the opening with the sheet's atoms in their places, from the free atom (positive where it binds), in eV", "methods_and_checks": ["Plane-wave PAW DFT in our DFT code, on a neutral, free-standing sheet. r²SCAN+rVV10 (in TaS₂ and NbS₂, rev-vdW-DF2) relaxed the minima and paths, which the learned potential PET-MAD-S 1.6 proposed, and the other functionals are single points at its structures. The barriers are unchecked, as we found no measured one for a metal's passage through a known opening. Against related measurements, mostly on supported sheets or bulk crystals, r²SCAN+rVV10 missed two of our marks. Taking a top under the free atom's energy plus 0.3 eV as passable, it gave 4 of 5 reported outcomes (3 of them inferred with DFT's help), but not the only one that was blocked, Au at bilayer silica. For K on graphene it gave a binding 46% (0.46 eV) stronger, and a height just over 7% lower, than those on graphite, against marks of 25% and 7%. It met our marks on 6 bond lengths in graphene's holes (1.2% off on average; 4 are EXAFS fits of N-doped carbon powders) and on adatoms' sites and magnetism (5 of 6 right, but not Co's site). The search can miss a lower path or minimum. A second one, with other random starts and twice the effort, moved 5 of 58 random cases' barriers by over 0.1 eV: one down by 0.4 eV (53%), and four up by 8 to 14%. Another learned potential led DFT to a barrier over 0.1 eV lower in 2 of 27 (by 4 to 5%), and to such a deeper minimum in 1 of 28 (by 7% of its binding). Cells about twice as large moved 10 barriers by 0.05 eV on average (1.5% of their mean, but 45% of the smallest), and their binding energies by up to 7%, though the cases that depend most on the k-mesh weren't among them. In 4 cases VASP, on the same structures, differed by up to 0.02 eV in the barrier (at most 8%) and up to 0.13 eV in the binding energy (29% of that one)."], "members": [{"member": "0%", "r²SCAN+rVV10": 1.39, "HSE06+rVV10": 1.27, "rev-vdW-DF2": 1.77, "RPBE": 0.9}, {"member": "2%", "r²SCAN+rVV10": 1.6, "HSE06+rVV10": 1.47, "rev-vdW-DF2": 1.97, "RPBE": 1.11}, {"member": "4%", "r²SCAN+rVV10": 1.82, "HSE06+rVV10": 1.68, "rev-vdW-DF2": 2.18, "RPBE": 1.32}, {"member": "6%", "r²SCAN+rVV10": 2.04, "HSE06+rVV10": 1.89, "rev-vdW-DF2": 2.38, "RPBE": 1.53}], "agreement": {"margin": 0.1, "all methods": {"on_each_member's_sign": {"agree": 4, "disagree": 0}, "on_each_pair's_order": {"agree": 6, "disagree": 0}}, "HSE06+rVV10 against r²SCAN+rVV10": {"on_each_member's_sign": {"agree": 4, "disagree": 0}, "on_each_pair's_order": {"agree": 6, "disagree": 0}, "mean_difference": -0.135, "mean_absolute_difference_as_percent_of_the_mean_size": 7.9, "mean_absolute_difference_in_changes_between_members_as_percent_of_their_mean_size": 4.6}, "rev-vdW-DF2 against r²SCAN+rVV10": {"on_each_member's_sign": {"agree": 4, "disagree": 0}, "on_each_pair's_order": {"agree": 6, "disagree": 0}, "mean_difference": 0.362, "mean_absolute_difference_as_percent_of_the_mean_size": 21.2, "mean_absolute_difference_in_changes_between_members_as_percent_of_their_mean_size": 6.0}, "RPBE against r²SCAN+rVV10": {"on_each_member's_sign": {"agree": 4, "disagree": 0}, "on_each_pair's_order": {"agree": 6, "disagree": 0}, "mean_difference": -0.497, "mean_absolute_difference_as_percent_of_the_mean_size": 29.1, "mean_absolute_difference_in_changes_between_members_as_percent_of_their_mean_size": 3.2}}}]}